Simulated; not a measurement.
{"material": "Sr₀.₅Ca₀.₅HfO₃/LaSc₀.₅In₀.₅O₃ on Sr₀.₅Ca₀.₅HfO₃(001)", "family": "junctions of perovskite oxides", "design": {"substrate": "Sr0.5Ca0.5HfO3", "face": "001", "first": "Sr0.5Ca0.5HfO3", "second": "LaSc0.5In0.5O3"}, "junction": "Sr₀.₅Ca₀.₅HfO₃/LaSc₀.₅In₀.₅O₃ on Sr₀.₅Ca₀.₅HfO₃(001)", "structure": "perovskite", "substrate": "Sr₀.₅Ca₀.₅HfO₃", "face": "(001)", "method": {"program": "dft", "version": "0.2.0 for most permittivities and relaxations of superlattices", "settings": "PAW at 520 eV. Each layer is relaxed in r²SCAN as a strained bulk crystal. Its band edges are those of a dielectric-dependent hybrid, which is PBE0 with its share of exact exchange set once to the inverse of the layer's electronic permittivity in r²SCAN. r²SCAN adds the shifts from a finer k-mesh and from spin–orbit coupling. The potentials at the atoms of an r²SCAN superlattice line up the two layers, whose middles are held while the interfaces relax, and the barriers are the mean of its two interfaces'."}, "check_against_measurements": {"summary": "The barrier for holes was compared with five measured junctions (Schafranek et al., 2011; Treske et al., 2015; Baniecki et al., 2017; Kim et al., 2019; Hoffmann et al., 2026), which are too few for a verdict. Two of the five are photoemission values that their authors think 0.3 and 0.4 eV too small, and two more junctions were left out since laboratories disagree. Its mean error was 0.58 eV in a value, more than the measured values' mean size of 0.34 eV, and 0.43 eV in a change between two junctions, which beats predicting no change (0.73 eV) only through one of the five. Two barriers calculated as 1.1 eV were measured as 0.16 and 0.30 eV, and one calculated as −0.54 eV as 0.15 eV. HSE06, which hadn't been chosen beforehand, did better on the same five, with 0.37 eV in a value and 0.16 eV in a change. The barrier for electrons did worse than predicting no change, with a mean error of 1.2 eV on six junctions, whose values were derived from valence offsets and gaps, or from tunnelling fits that their authors call underestimates (Kim et al., 2017 and 2019; Cho et al., 2021). Alloys and the gaps are unchecked.", "properties": {"barrier for holes": {"bar": "missed, with too few cases, an error in a change of 0.43 eV, against a bar of 0.35 and 0.73 for predicting no change, and an error in a value of 0.58 eV, against a bar of 0.17", "least_change_taken_as_resolved": "0.75 eV"}}, "failed": {"barrier for electrons": "an error in a change of 0.83 eV, against a bar of 0.13 and 0.27 for predicting no change"}}, "warnings": "An alloy is one small ordered cell, the interfaces are undoped, and the atoms don't vibrate. Whether a layer could be grown, or would relax its strain, separate or take another structure, is untested. Each bulk layer keeps a centre of inversion, so a ferroelectric is calculated unpolarised. The superlattice's free planes can polarise. In five junctions with a titanate, barring their moves in the plane changed the r²SCAN line-up by up to 0.05 eV. Relaxed in the DFT code's r²SCAN, eleven alloys' lattice constants lay from 0.1% below to 0.8% above the interpolated ones, so an alloy's strains can be out by that much. Two B cations in equal amounts are in rock-salt order, whose gap may be far from a random alloy's. The layers share an AO plane at one interface and a BO₂ plane at the other, and the barriers are the mean of the two. Those planes leave no charge even where the cations' valences differ, so any electron gas is left out.", "definitions": "The barrier for electrons is the second layer's conduction edge less the first's, and that for holes is the first's valence edge less the second's. Of the four methods, the last is the result, and the only one that the check against measurements speaks of. The substrate only sets the lattice in the plane. Strain is positive under tension, against a lattice that in an alloy is interpolated linearly between calculated ones.", "barriers_from_the_first_layer_into_the_second_eV": {"r²SCAN": {"electrons": 0.482, "holes": -0.445}, "HSE06": {"electrons": 0.629, "holes": -0.482}, "dielectric-dependent hybrid": {"electrons": 0.523, "holes": -0.612}, "that hybrid with spin–orbit coupling": {"electrons": 0.56, "holes": -0.578}}, "calculated_alignment": "staggered (type II)", "layers": [{"material": "Sr₀.₅Ca₀.₅HfO₃", "is_an_ordered_model_of_an_alloy": true, "strains_along_the_cell_vectors_in_the_plane_percent": [0.0, 0.0], "principal_strains_in_the_plane_percent": [0.0, 0.0], "strain_along_the_growth_percent": 0.19, "mean_bonds_A": {"Hf–O": 2.083}, "mean_B_O_B_angles_degrees": {"in the plane": 151.8, "across the plane": 151.9}, "electronic_permittivity_r2scan": 4.09, "share_of_exact_exchange": 0.245, "orbitals_of_the_edges_r2scan": {"valence": {"O 2p": 0.981, "Hf 5p": 0.007, "Hf 4f": 0.009}, "conduction": {"O 2p": 0.031, "Hf 5d": 0.968}}, "gap_eV": {"r²SCAN": 4.775, "HSE06": 5.863, "dielectric-dependent hybrid": 6.564, "that hybrid with spin–orbit coupling": 6.492}, "structure_before_relaxing_A": {"symbols": ["O", "O", "O", "O", "O", "O", "O", "O", "O", "O", "O", "O", "Hf", "Hf", "Hf", "Hf", "Sr", "Ca", "Sr", "Ca"], "cell": [[5.71, 0.0, 0.0], [0.0, 5.71, 0.0], [0.0, 0.0, 8.076]], "positions": [[1.28475, 1.57025, -0.201879], [4.13975, 1.28475, 0.201879], [1.57025, 4.42525, -0.201879], [4.42525, 4.13975, 0.201879], [0.28553, 0.0, 2.019], [2.56947, 2.855, 2.019], [1.28475, 1.57025, 4.239879], [4.13975, 1.28475, 3.836121], [1.57025, 4.42525, 4.239879], [4.42525, 4.13975, 3.836121], [-0.28553, 0.0, 6.057], [3.14053, 2.855, 6.057], [0.0, 0.0, 0.0], [2.855, 2.855, 0.0], [0.0, 0.0, 4.038], [2.855, 2.855, 4.038], [2.855, 0.0, 2.019], [0.0, 2.855, 2.019], [2.855, 0.0, 6.057], [0.0, 2.855, 6.057]]}, "structure_after_relaxing_A": {"symbols": ["O", "O", "O", "O", "O", "O", "O", "O", "O", "O", "O", "O", "Hf", "Hf", "Hf", "Hf", "Sr", "Ca", "Sr", "Ca"], "cell": [[5.71, 0.0, 0.0], [0.0, 5.71, 0.0], [0.0, 0.0, 8.091514]], "positions": [[1.161416, 1.694394, 7.667524], [4.02748, 1.173497, 0.265478], [1.68252, 4.536503, 7.826037], [4.548584, 4.015606, 0.42399], [0.415022, 0.261975, 2.022879], [2.334186, 2.880703, 2.022879], [1.161416, 1.694394, 4.469747], [4.02748, 1.173497, 3.78028], [1.68252, 4.536503, 4.311235], [4.548584, 4.015606, 3.621767], [5.294978, -0.261975, 6.068636], [3.375814, 2.829297, 6.068636], [0.0, 0.0, -0.0], [2.855, 2.855, -0.0], [0.0, 0.0, 4.045757], [2.855, 2.855, 4.045757], [2.888147, -0.187887, 2.022879], [-0.024605, 2.652103, 2.022879], [2.821853, 0.187887, 6.068636], [0.024605, 3.057897, 6.068636]]}}, {"material": "LaSc₀.₅In₀.₅O₃", "is_an_ordered_model_of_an_alloy": true, "strains_along_the_cell_vectors_in_the_plane_percent": [-1.31, -1.31], "principal_strains_in_the_plane_percent": [-1.31, -1.31], "strain_along_the_growth_percent": 1.18, "mean_bonds_A": {"In–O": 2.157, "Sc–O": 2.093}, "mean_B_O_B_angles_degrees": {"in the plane": 146.6, "across the plane": 146.7}, "electronic_permittivity_r2scan": 4.51, "share_of_exact_exchange": 0.222, "orbitals_of_the_edges_r2scan": {"valence": {"O 2p": 0.944, "In 4d": 0.017, "La 5p": 0.025, "La 5d": 0.009}, "conduction": {"O 2s": 0.027, "O 2p": 0.041, "In 5p": 0.042, "Sc 3d": 0.336, "La 5d": 0.255, "La 4f": 0.294}}, "gap_eV": {"r²SCAN": 4.811, "HSE06": 6.009, "dielectric-dependent hybrid": 6.474, "that hybrid with spin–orbit coupling": 6.474}, "structure_before_relaxing_A": {"symbols": ["O", "O", "O", "O", "O", "O", "O", "O", "O", "O", "O", "O", "In", "Sc", "Sc", "In", "La", "La", "La", "La"], "cell": [[5.71, 0.0, 0.0], [0.0, 5.71, 0.0], [0.0, 0.0, 8.247168]], "positions": [[1.28475, 1.57025, -0.206195], [4.13975, 1.28475, 0.206195], [1.57025, 4.42525, -0.206195], [4.42525, 4.13975, 0.206195], [0.285478, 0.0, 2.061792], [2.569522, 2.855, 2.061792], [1.28475, 1.57025, 4.32978], [4.13975, 1.28475, 3.917389], [1.57025, 4.42525, 4.32978], [4.42525, 4.13975, 3.917389], [-0.285478, 0.0, 6.185376], [3.140478, 2.855, 6.185376], [0.0, 0.0, 0.0], [2.855, 2.855, 0.0], [0.0, 0.0, 4.123584], [2.855, 2.855, 4.123584], [2.855, 0.0, 2.061792], [0.0, 2.855, 2.061792], [2.855, 0.0, 6.185376], [0.0, 2.855, 6.185376]]}, "structure_after_relaxing_A": {"symbols": ["O", "O", "O", "O", "O", "O", "O", "O", "O", "O", "O", "O", "In", "Sc", "Sc", "In", "La", "La", "La", "La"], "cell": [[5.71, 0.0, 0.0], [0.0, 5.71, 0.0], [-0.013312, 0.0, 8.278869]], "positions": [[1.164692, 1.721291, 7.823592], [3.986631, 1.174478, 0.476345], [1.710057, 4.535522, 7.802524], [4.531995, 3.988709, 0.455276], [0.585142, 0.192819, 2.110079], [2.263202, 3.047819, 2.029355], [1.124974, 1.680522, 4.615779], [4.026349, 1.133709, 3.684158], [1.670339, 4.576291, 4.594711], [4.571713, 4.029478, 3.663089], [5.111546, -0.192819, 6.168789], [3.433486, 2.662181, 6.249513], [0.0, -0.0, 0.0], [2.855, 2.855, -0.0], [-0.006656, -0.0, 4.139434], [2.848344, 2.855, 4.139434], [2.919616, -0.243514, 2.075494], [-0.071272, 2.611486, 2.06394], [2.777072, 0.243514, 6.203375], [0.05796, 3.098514, 6.214928]]}}], "superlattice": {"thicknesses_A": {"LaSc₀.₅In₀.₅O₃": 22.8, "Sr₀.₅Ca₀.₅HfO₃": 26.3}, "atoms_held": [1, 3, 6, 8, 11, 14, 17, 20, 23, 26, 29, 31, 34, 36, 39, 42, 45, 48, 51, 53, 56, 59, 63, 66, 70, 73, 76, 79, 82, 85, 89, 92, 95, 98, 102, 105, 108, 111, 115, 118], "structure_before_relaxing_A": {"symbols": ["O", "O", "O", "O", "O", "O", "O", "O", "O", "O", "O", "O", "O", "O", "O", "O", "O", "O", "O", "O", "O", "O", "O", "O", "O", "O", "O", "O", "O", "O", "O", "O", "O", "In", "In", "In", "Sc", "Sc", "Sc", "Sc", "Sc", "In", "In", "In", "La", "La", "La", "La", "La", "La", "La", "La", "La", "La", "La", "O", "O", "O", "O", "O", "O", "O", "O", "O", "O", "O", "O", "O", "O", "O", "O", "O", "O", "O", "O", "O", "O", "O", "O", "O", "O", "O", "O", "O", "O", "O", "O", "O", "O", "O", "O", "O", "O", "O", "Hf", "Hf", "Hf", "Hf", "Hf", "Hf", "Hf", "Hf", "Hf", "Hf", "Hf", "Hf", "Hf", "Sr", "Sr", "Sr", "Ca", "Ca", "Ca", "Sr", "Sr", "Sr", "Sr", "Ca", "Ca", "Ca"], "cell": [[5.71, 0.0, 0.0], [0.0, 5.71, 0.0], [-0.036608, 0.0, 49.06431]], "positions": [[1.141396, 1.721291, 48.609034], [1.164692, 1.721291, 7.823592], [1.15138, 1.721291, 16.102461], [3.973319, 1.174478, 8.755214], [3.960007, 1.174478, 17.034083], [1.686761, 4.535522, 48.587966], [1.710057, 4.535522, 7.802524], [1.696745, 4.535522, 16.081393], [4.518683, 3.988709, 8.734145], [4.505371, 3.988709, 17.013014], [0.585142, 0.192819, 2.110079], [0.57183, 0.192819, 10.388948], [0.558518, 0.192819, 18.667817], [2.263202, 3.047819, 2.029355], [2.24989, 3.047819, 10.308224], [2.236578, 3.047819, 18.587093], [1.124974, 1.680522, 4.615779], [1.111662, 1.680522, 12.894648], [1.09835, 1.680522, 21.173517], [4.026349, 1.133709, 3.684158], [4.013037, 1.133709, 11.963027], [3.999725, 1.133709, 20.241896], [1.670339, 4.576291, 4.594711], [1.657027, 4.576291, 12.87358], [1.643715, 4.576291, 21.152449], [4.571713, 4.029478, 3.663089], [4.558401, 4.029478, 11.941958], [4.545089, 4.029478, 20.220827], [5.111546, 5.517181, 6.168789], [5.098234, 5.517181, 14.447658], [3.433486, 2.662181, 6.249513], [3.420174, 2.662181, 14.528382], [3.406862, 2.662181, 22.807251], [0.0, -0.0, 0.0], [5.696688, -0.0, 8.278869], [5.683376, -0.0, 16.557738], [2.841688, 2.855, 8.278869], [2.828376, 2.855, 16.557738], [5.703344, -0.0, 4.139434], [5.690032, -0.0, 12.418303], [5.67672, -0.0, 20.697172], [2.848344, 2.855, 4.139434], [2.835032, 2.855, 12.418303], [2.82172, 2.855, 20.697172], [2.919616, 5.466486, 2.075494], [2.906304, 5.466486, 10.354363], [2.892992, 5.466486, 18.633232], [5.638728, 2.611486, 2.06394], [5.625416, 2.611486, 10.342809], [5.612104, 2.611486, 18.621678], [2.777072, 0.243514, 6.203375], [2.76376, 0.243514, 14.482244], [0.05796, 3.098514, 6.214928], [0.044648, 3.098514, 14.493797], [0.031336, 3.098514, 22.772666], [1.124808, 1.694394, 24.365778], [1.124808, 1.694394, 32.457292], [1.124808, 1.694394, 40.548806], [3.990872, 1.173497, 25.055246], [3.990872, 1.173497, 33.14676], [3.990872, 1.173497, 41.238274], [4.02748, 1.173497, 0.265478], [1.645912, 4.536503, 24.524291], [1.645912, 4.536503, 32.615805], [1.645912, 4.536503, 40.707319], [4.511976, 4.015606, 25.213758], [4.511976, 4.015606, 33.305272], [4.511976, 4.015606, 41.396786], [4.548584, 4.015606, 0.42399], [0.378414, 0.261975, 26.812647], [0.378414, 0.261975, 34.904161], [0.378414, 0.261975, 42.995675], [2.297578, 2.880703, 26.812647], [2.297578, 2.880703, 34.904161], [2.297578, 2.880703, 42.995675], [1.124808, 1.694394, 29.259515], [1.124808, 1.694394, 37.351029], [1.124808, 1.694394, 45.442543], [3.990872, 1.173497, 28.570048], [3.990872, 1.173497, 36.661562], [3.990872, 1.173497, 44.753076], [1.645912, 4.536503, 29.101003], [1.645912, 4.536503, 37.192517], [1.645912, 4.536503, 45.284031], [4.511976, 4.015606, 28.411535], [4.511976, 4.015606, 36.503049], [4.511976, 4.015606, 44.594563], [5.25837, 5.448025, 22.76689], [5.25837, 5.448025, 30.858404], [5.25837, 5.448025, 38.949918], [5.25837, 5.448025, 47.041432], [3.339206, 2.829297, 30.858404], [3.339206, 2.829297, 38.949918], [3.339206, 2.829297, 47.041432], [5.673392, -0.0, 24.789768], [5.673392, -0.0, 32.881282], [5.673392, -0.0, 40.972796], [2.818392, 2.855, 24.789768], [2.818392, 2.855, 32.881282], [2.818392, 2.855, 40.972796], [2.855, 2.855, -0.0], [5.673392, -0.0, 28.835525], [5.673392, -0.0, 36.927039], [5.673392, -0.0, 45.018553], [2.818392, 2.855, 28.835525], [2.818392, 2.855, 36.927039], [2.818392, 2.855, 45.018553], [2.851539, 5.522113, 26.812647], [2.851539, 5.522113, 34.904161], [2.851539, 5.522113, 42.995675], [5.648787, 2.652103, 26.812647], [5.648787, 2.652103, 34.904161], [5.648787, 2.652103, 42.995675], [2.785245, 0.187887, 22.76689], [2.785245, 0.187887, 30.858404], [2.785245, 0.187887, 38.949918], [2.785245, 0.187887, 47.041432], [-0.012003, 3.057897, 30.858404], [-0.012003, 3.057897, 38.949918], [-0.012003, 3.057897, 47.041432]]}, "structure_after_relaxing_A": {"symbols": ["O", "O", "O", "O", "O", "O", "O", "O", "O", "O", "O", "O", "O", "O", "O", "O", "O", "O", "O", "O", "O", "O", "O", "O", "O", "O", "O", "O", "O", "O", "O", "O", "O", "In", "In", "In", "Sc", "Sc", "Sc", "Sc", "Sc", "In", "In", "In", "La", "La", "La", "La", "La", "La", "La", "La", "La", "La", "La", "O", "O", "O", "O", "O", "O", "O", "O", "O", "O", "O", "O", "O", "O", "O", "O", "O", "O", "O", "O", "O", "O", "O", "O", "O", "O", "O", "O", "O", "O", "O", "O", "O", "O", "O", "O", "O", "O", "O", "Hf", "Hf", "Hf", "Hf", "Hf", "Hf", "Hf", "Hf", "Hf", "Hf", "Hf", "Hf", "Hf", "Sr", "Sr", "Sr", "Ca", "Ca", "Ca", "Sr", "Sr", "Sr", "Sr", "Ca", "Ca", "Ca"], "cell": [[5.71, 0.0, 0.0], [0.0, 5.71, 0.0], [-0.036608, 0.0, 49.06431]], "positions": [[1.057669, 1.839344, 48.670803], [1.164692, 1.721291, 7.823592], [1.148238, 1.719583, 16.096235], [3.973319, 1.174478, 8.755214], [3.95215, 1.167698, 17.033659], [1.747872, 4.612432, 48.81581], [1.710057, 4.535522, 7.802524], [1.694947, 4.535694, 16.076887], [4.518683, 3.988709, 8.734145], [4.504814, 3.986061, 17.018058], [0.553986, 0.216074, 2.118576], [0.57183, 0.192819, 10.388948], [0.543636, 0.187638, 18.657364], [2.282448, 2.998459, 2.034618], [2.24989, 3.047819, 10.308224], [2.239005, 3.039411, 18.564356], [1.12575, 1.687604, 4.624108], [1.111662, 1.680522, 12.894648], [1.052088, 1.697627, 21.094599], [4.027191, 1.146924, 3.700269], [4.013037, 1.133709, 11.963027], [3.986575, 1.126408, 20.258323], [1.676127, 4.587878, 4.571621], [1.657027, 4.576291, 12.87358], [1.573371, 4.511199, 21.081792], [4.56554, 4.038093, 3.678833], [4.558401, 4.029478, 11.941958], [4.529192, 4.018497, 20.263136], [5.111701, 5.519144, 6.173172], [5.098234, 5.517181, 14.447658], [3.433668, 2.664472, 6.257358], [3.420174, 2.662181, 14.528382], [3.359304, 2.768065, 22.810561], [0.001816, 0.017778, -0.011777], [5.696688, 0.0, 8.278869], [5.677984, -0.000326, 16.553366], [2.841688, 2.855, 8.278869], [2.828353, 2.852872, 16.553305], [5.694771, 0.009271, 4.143104], [5.690032, 0.0, 12.418303], [5.684662, -0.00935, 20.682134], [2.851372, 2.859124, 4.157836], [2.835032, 2.855, 12.418303], [2.79966, 2.838366, 20.671988], [2.895605, 5.48245, 2.096659], [2.906304, 5.466486, 10.354363], [2.881402, 5.463226, 18.633291], [5.629739, 2.623217, 2.070298], [5.625416, 2.611486, 10.342809], [5.61388, 2.61303, 18.630318], [2.775712, 0.244718, 6.207254], [2.76376, 0.243514, 14.482244], [0.054906, 3.100289, 6.22036], [0.044648, 3.098514, 14.493797], [0.025683, 3.084243, 22.660646], [1.154666, 1.683387, 24.388254], [1.124808, 1.694394, 32.457292], [1.126485, 1.692145, 40.544149], [4.033517, 1.214221, 25.147926], [3.990872, 1.173497, 33.14676], [3.99358, 1.174301, 41.23791], [3.972639, 1.22482, 0.477951], [1.622272, 4.510846, 24.461869], [1.645912, 4.536503, 32.615805], [1.645804, 4.532702, 40.697192], [4.518037, 4.026748, 25.219254], [4.511976, 4.015606, 33.305272], [4.510768, 4.0138, 41.391927], [4.468261, 4.041516, 0.524502], [0.407334, 0.248721, 26.824745], [0.378414, 0.261975, 34.904161], [0.390436, 0.255127, 42.985927], [2.279583, 2.914364, 26.823836], [2.297578, 2.880703, 34.904161], [2.293436, 2.885656, 42.991699], [1.127035, 1.697648, 29.262856], [1.124808, 1.694394, 37.351029], [1.139608, 1.689249, 45.432816], [4.002606, 1.188439, 28.559854], [3.990872, 1.173497, 36.661562], [4.005925, 1.183715, 44.714356], [1.646379, 4.539105, 29.125829], [1.645912, 4.536503, 37.192517], [1.656327, 4.529723, 45.290765], [4.506855, 4.025172, 28.415111], [4.511976, 4.015606, 36.503049], [4.519406, 4.00665, 44.584722], [5.218939, 5.532087, 22.790202], [5.254369, 5.450706, 30.860795], [5.25837, 5.448025, 38.949918], [5.22001, 5.430897, 46.992574], [3.343827, 2.82626, 30.86069], [3.339206, 2.829297, 38.949918], [3.362161, 2.781039, 47.045511], [5.667927, 0.013343, 24.79468], [5.673392, 0.0, 32.881282], [5.675583, -0.003595, 40.974165], [2.838341, 2.859285, 24.811841], [2.818392, 2.855, 32.881282], [2.817334, 2.853297, 40.969426], [2.812116, 2.879964, -0.036412], [5.67776, -0.000631, 28.839607], [5.673392, 0.0, 36.927039], [5.673952, 0.000719, 45.020578], [2.815556, 2.860617, 28.84345], [2.818392, 2.855, 36.927039], [2.824845, 2.851997, 45.002021], [2.854577, 5.525897, 26.828764], [2.851539, 5.522113, 34.904161], [2.853111, 5.51791, 42.98937], [5.636061, 2.637761, 26.838653], [5.648787, 2.652103, 34.904161], [5.643283, 2.639951, 42.98698], [2.767705, 0.205231, 22.662959], [2.788095, 0.192406, 30.867322], [2.785245, 0.187887, 38.949918], [2.784829, 0.199117, 47.035077], [-0.009977, 3.061338, 30.866714], [-0.012003, 3.057897, 38.949918], [-0.013061, 3.088147, 46.979564]]}}, "run_times": ["r²SCAN relaxation of a strained layer in the DFT code, 4 runs (20 atoms): 49 to 128 s each on 16 vCPUs (AMD EPYC, Intel Xeon).", "r²SCAN bands and permittivity of a strained layer in the DFT code, 2 runs (20 atoms): 110 to 122 s each on 16 vCPUs (AMD EPYC).", "r²SCAN, HSE06, dielectric-dependent hybrid and spin–orbit levels of a strained layer in the DFT code, 2 runs (20 atoms): 205 to 254 s each on 16 vCPUs (AMD EPYC).", "r²SCAN relaxation of the superlattice (120 atoms): 340 s on 16 vCPUs (AMD EPYC)."]}